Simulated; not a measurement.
{"formula": "Y3Au2Al9", "space_group": "Immm", "property": "plasma frequency and Fermi velocity", "method": {"name": "r²SCAN", "program": "The DFT code and BoltzTraP2 26.3.1", "known_error": "In our tests on 28 metals, its plasma frequencies missed the measured ones by 13% in the median and were mostly too high, most of all in the magnets Fe and FeSn, at 1.7 and 2.6 times the measured."}, "notes": ["BoltzTraP2 interpolated the bands from 980 irreducible k-points. The sums over the Fermi surface are at 300 K, without spin–orbit coupling. The plasma frequency is Drude's, unscreened. All electrons are taken to have one mean free path λ, which isn't calculated. Correlations that make electrons heavier are left out."], "values": {"plasma_frequency_eV": 3.24, "rms_fermi_velocity_1e5_m_per_s": 5.74, "resistivity_times_mean_free_path_1e-16_ohm_m2": 28.6, "lowest_plasma_frequency_eV": 2.28, "highest_plasma_frequency_eV": 3.82, "resistivity_times_mean_free_path_along_best_axis_1e-16_ohm_m2": 20.6, "resistivity_times_mean_free_path_along_worst_axis_1e-16_ohm_m2": 53.5}, "structure": {"cell": {"a": 4.277, "b": 10.17, "c": 12.289}, "sites": [["Y", "2a", 0, 0, 0], ["Y", "4i", 0, 0, 0.3119], ["Au", "4h", 0, 0.2124, 0.5], ["Al", "2d", 0.5, 0, 0.5], ["Al", "8l", 0, 0.279, 0.132], ["Al", "8l", 0, 0.3731, 0.3381]], "relaxed_in": "r²SCAN", "starting_structure": "a calculated one from the Alexandria database"}, "ground_state": {"method": "r²SCAN", "program": "dft", "energy_above_hull_meV_per_atom": 36, "magnetic_order": "none"}, "notes_on_the_results": {"notes": ["The plasma frequency is 3.82 eV along a, 3.43 along b and 2.28 along c, with a root mean square of 3.24. On their own k-mesh, these sums have 0.23 states per eV and atom at the Fermi level.", "The resistivity times λ is 20.6 × 10⁻¹⁶ Ω m² along a, 26.4 along b and 53.5 along c, with a harmonic mean of 28.6."]}, "run_times": {"this_property": ["r²SCAN single point with band energies, 7 runs (14 atoms, 160 k-points): from 7 s (bands at 60 k-points) to 26 s (bands at 980 k-points) on 16 vCPUs (AMD EPYC), summing to 87 s.", "BoltzTraP2, band interpolation and Boltzmann transport, 4 runs (14 atoms, 5 bands): from 4 s (60 irreducible k-points) to 7 s (980 irreducible k-points) on 4 vCPUs (AMD EPYC), summing to 20 s.", "Together these used 25 vCPU-minutes."]}}